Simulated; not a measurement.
{"formula": "Ca2MgSi2O7", "space_group": "P-42_1m", "property": "the elastic constants, and the bulk, shear and Young's moduli", "method": {"name": "small strains, starting from the crystal as relaxed in r²SCAN+D3", "program": "our DFT code", "run_in": "r²SCAN+D3", "as_run": ["Our DFT code strained the relaxed crystal, in r²SCAN+D3."], "in_general": "The cell is strained slightly along each independent direction, its atoms are relaxed, and the elastic constants are read from the stresses, in the ground state's own method and magnetic order. The moduli are Hill's means for a dense polycrystal at 0 K. They say how a perfect crystal gives at first, and nothing of when it yields or breaks. Our DFT code, VASP or ABINIT gives the forces and stresses, and our own scripts fit the constants to them. Outside our DFT code they also relax the atoms, and they correct VASP's stress for its cutoff."}, "notes": ["Our DFT code strained the relaxed crystal, in r²SCAN+D3."], "values": {"bulk_modulus_in_GPa": 100, "shear_modulus_in_GPa": 43, "Young's_modulus_in_GPa": 112}, "structure": {"cell": {"a": 7.79, "c": 4.961}, "sites": [["Ca", "4e", 0.1676, 0.6676, 0.4954], ["Mg", "2a", 0, 0, 0], ["Si", "4e", 0.3588, 0.8588, 0.0691], ["O", "2c", 0, 0.5, 0.8138], ["O", "4e", 0.3582, 0.8582, 0.7467], ["O", "8f", 0.0818, 0.1842, 0.7799]], "relaxed_in": "r²SCAN+D3", "starting_structure": "a calculated one from the Materials Project"}, "notes_on_the_results": {"notes": ["Elastic constants in GPa (atoms relaxed under strains of about 1%, x along a and y in the plane of a and b): C₁₁ = 163, C₁₂ = 89.6, C₁₃ = 56.9, C₃₃ = 169, C₄₄ = 31.3, C₆₆ = 64.0.", "A polycrystal, by Hill's mean: bulk modulus 100 GPa, shear modulus 42.7 GPa, Young's modulus 112 GPa, Poisson's ratio 0.31."]}, "run_times": {"this_calculation": ["Our DFT code, r²SCAN+D3 relaxation in a fixed cell for the elastic constants, 5 runs (24 atoms, 72 k-points): from 7 s (1 step) to 81 s (9 steps) on 16 vCPUs (AMD EPYC), summing to 3.8 min."]}}